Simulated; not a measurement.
{"formula": "Tl3AsS4", "space_group": "Pnma", "property": "the band gap in LAK, TASK, mTASK or HLE17, semilocal stand-ins for a hybrid", "method": {"name": "a meta-GGA made for gaps, starting from the crystal as relaxed in r²SCAN+rVV10", "program": "VASP 6.6.1", "settings": {"functional": "HLE17"}, "run_in": "HLE17", "in_general": "Each meta-GGA is self-consistent on the ground state's structure and magnetic order, without spin–orbit coupling. Against measured gaps, our mean signed errors for s–p semiconductors and for insulators over 4.5 eV were: TASK +0.1 and −0.5 eV, mTASK +0.4 and +0.5, LAK −0.2 and −2.4, HLE17 −0.3 and −1.7, and r²SCAN −0.6 and −2.5. All were low for oxides with empty d shells, and TASK averaged −0.7 in oxides and fluorides. VASP gives the levels, and our own scripts find the band edges. Any check in GPAW calls Libxc through a wrapper of our own for LAK and HLE17, and makes some of its PAW files afresh.", "caveats": ["HLE17's authors scaled its exchange and correlation empirically, partly to match semiconductors' measured band gaps, and this crystal may have been among those used."]}, "values": {"band_gap_in_HLE17_in_eV": 1.78, "excess_of_the_least_direct_gap_over_the_band_gap_in_HLE17_in_eV": 0.03}, "structure": {"cell": {"a": 8.889, "b": 10.781, "c": 9.083}, "sites": [["Tl", "4c", 0.1121, 0.25, 0.1098], ["Tl", "8d", 0.0633, 0.5485, 0.3045], ["As", "4c", 0.2187, 0.25, 0.5271], ["S", "4c", 0.1936, 0.25, 0.7674], ["S", "4c", 0.494, 0.25, 0.0674], ["S", "8d", 0.1565, 0.5854, 0.9644]], "relaxed_in": "r²SCAN+rVV10", "starting_structure": "a measured one from the Crystallography Open Database"}, "notes_on_the_results": {"notes": ["Band gap in HLE17, by VASP, on the structure that r²SCAN+rVV10 gave: 1.78 eV, indirect, from the zone-boundary point k = (0, 0, 0.5) to a point near k = (0, 0, 0.17). At their nearest, the two edges' k-points lie 0.23 Å⁻¹ apart. The least direct gap is 1.82 eV, at a point near k = (0, 0, 0.22). Here k is in the reciprocal axes of the conventional cell.", "Band gap in r²SCAN+rVV10 itself, by our DFT code in the ground state: 1.69 eV, indirect, from the zone-boundary point k = (0, 0, 0.5) to a point near k = (0, 0, 0.17)."]}, "run_times": {"this_calculation": ["VASP, HLE17 ground state and band-edge search (32 atoms, 3×3×3 k-mesh): 39 min on 16 vCPUs (Intel Xeon)."]}}